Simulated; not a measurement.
{"material": "amorphous Si₆₂Sr₃₈ oxynitride with 37% N", "family": "silicate glasses and oxynitrides", "design": {"base": "Si", "second": "Sr", "second_percent": 38, "third": null, "third_percent": 0, "fourth": null, "fourth_percent": 0, "nitrogen": 37}, "nominal_atomic_percent": {"N": 21.37, "O": 36.39, "Si": 26.19, "Sr": 16.05}, "method": "One cell of this glass, which learned potentials quenched from the melt and DFT then relaxed. One cell's values scatter about the glass's. Springs kept the hot anions from pairing. So fast a quench leaves more disorder than a real glass has, and the composition may really crystallise or unmix. VASP then calculated the cells in r²SCAN+rVV10 at one k-point, without spin. A cell counts as relaxed if no force is over 0.15 eV/Å. A learned potential proposes how the ions follow a strain or a field, and directions in which it slides are pinned. That can leave one cell's modulus a fifth too high. The moduli are Voigt's averages, an upper bound. Neighbours are counted within 1.32 times the cation's usual distance to its three nearest anions, and their means are over the cations. The mean bond length averages each kind of bond's median. The formation energy is from the elements' crystals and molecules, whose runs had their own cutoff and k-meshes, with no correction. The electrons' responses are plain r²SCAN's. The spectrum is of independent electrons on a finer mesh, with the empty bands raised by HSE06's shift. Tauc's line is fitted where α is 30,000 to 200,000 per cm, and no gap is given where it ends well below the cells' lowest transitions. The index is at 633 nm, from ε∞ in a finite field, with that spectrum's dispersion.", "check_against_measurements": {"summary": "Against measurements on dense films and bulk glasses of oxides and oxynitrides, this method's mean error, and its root-mean-square error in a change, were: density 1% low and 5% (45 cases); Young's modulus 18% low and 21% (29 cases); index 1% high and 3% (34 cases); dielectric constant κ 3% low and 37% (76 cases); Tauc gap 13% low and 23% (31 cases, and 1 with no value). Over amorphous materials of all sorts, they were 1% high and 2% for 50 bond lengths, and 1% high and 13% for 53 coordination numbers. No formation energy or thermal conductivity was compared.", "properties": {"density": {"bar": "met", "least_change_taken_as_resolved": "12%"}, "Young's modulus": {"bar": "missed, with an error in a change of 21% (23% among films), against a bar of 11% and 64% for predicting no change", "least_change_taken_as_resolved": "26%"}, "refractive index": {"bar": "missed, with an error in a change of 4.1% among films, against a bar of 3.5% and 19% for predicting no change", "least_change_taken_as_resolved": "7%"}, "dielectric constant κ": {"bar": "missed, with an error in a change of 37% (45% among films), against a bar of 15% and 90% for predicting no change", "least_change_taken_as_resolved": "57%"}, "Tauc gap": {"bar": "missed, with an error in a change of 23%, against a bar of 9% and 39% for predicting no change", "least_change_taken_as_resolved": "26%"}, "mean bond length": {"bar": "missed, with an error in a change of 2.7% among films, against a bar of 2% and 22% for predicting no change", "least_change_taken_as_resolved": "4%"}, "mean coordination number": {"bar": "missed, with an error in a change of 13% (15% among films), against a bar of 10% and 69% for predicting no change", "least_change_taken_as_resolved": "17%"}}}, "atoms_in_the_cell": {"N": 22, "O": 38, "Si": 27, "Sr": 17}, "density_g_per_cm3": 3.594, "youngs_modulus_gpa": 101.672, "mean_coordination": 5.091, "mean_bond_length_angstrom": 2.184, "formation_energy_ev_per_atom": -2.442, "bulk_modulus_gpa": 73.571, "shear_modulus_gpa": 40.039, "failures": [], "structure_from_the_learned_potential": {"cubic_cell_side_angstrom": 11.372, "positions_angstrom": {"N": [[2.625, 1.935, 8.612], [8.345, 6.582, 9.685], [7.589, 4.813, 4.528], [11.012, 3.535, 1.358], [1.204, 6.093, 6.963], [1.866, 7.793, 3.532], [8.922, 4.29, 8.187], [6.219, 3.876, 2.117], [3.745, 6.668, 8.309], [0.422, 0.186, 9.052], [0.826, 6.112, 1.714], [5.726, 10.964, 8.189], [0.99, 0.564, 6.237], [3.916, 4.063, 6.987], [9.87, 9.342, 4.968], [5.427, 2.217, 8.75], [5.159, 3.089, 4.539], [6.339, 5.552, 7.846], [3.257, 8.09, 6.06], [5.84, 0.28, 3.913], [4.297, 4.27, 9.509], [7.843, 9.373, 9.216]], "O": [[10.888, 5.108, 9.804], [9.739, 5.932, 0.509], [4.066, 1.772, 1.873], [4.41, 8.711, 3.673], [4.704, 9.723, 0.562], [3.475, 1.064, 5.2], [9.722, 5.266, 2.872], [2.528, 4.001, 4.553], [7.677, 2.31, 3.749], [9.689, 6.613, 5.049], [10.312, 0.932, 0.697], [1.02, 2.215, 10.822], [5.647, 7.812, 10.172], [4.534, 5.667, 4.804], [5.479, 7.317, 1.39], [9.975, 10.84, 7.191], [2.49, 10.199, 4.671], [7.814, 8.33, 0.395], [7.049, 4.241, 10.155], [0.868, 9.11, 1.299], [0.003, 2.873, 8.509], [1.397, 0.779, 3.43], [5.729, 8.431, 7.666], [10.858, 7.675, 9.949], [8.161, 0.05, 2.481], [7.647, 9.679, 6.531], [3.644, 4.209, 1.126], [10.537, 7.974, 2.846], [8.5, 0.349, 5.115], [10.309, 4.076, 5.156], [3.237, 7.461, 11.363], [5.56, 2.501, 11.356], [0.88, 9.441, 7.578], [7.911, 1.284, 8.143], [3.639, 9.264, 9.202], [9.745, 2.76, 10.433], [7.93, 7.836, 3.576], [6.003, 1.468, 6.298]], "Si": [[1.921, 0.356, 4.894], [7.645, 5.19, 8.842], [6.797, 9.692, 7.955], [5.695, 3.378, 9.979], [4.034, 4.208, 5.217], [1.081, 1.711, 9.225], [3.891, 2.951, 8.339], [9.015, 10.369, 5.92], [4.724, 5.247, 8.092], [0.289, 10.949, 7.436], [10.924, 2.344, 0.216], [9.243, 5.074, 4.444], [6.605, 3.662, 3.754], [6.353, 1.094, 7.851], [7.573, 8.088, 10.22], [4.839, 3.13, 1.411], [9.971, 6.412, 10.331], [0.761, 7.791, 2.25], [2.988, 8.595, 4.481], [5.084, 1.409, 4.926], [4.624, 8.052, 8.813], [4.679, 8.112, 0.254], [9.457, 8.002, 4.089], [10.789, 5.184, 1.583], [2.581, 6.95, 7.022], [10.144, 3.778, 9.16], [7.479, 0.65, 3.819]], "Sr": [[6.591, 9.391, 2.353], [3.717, 6.257, 2.56], [1.35, 9.118, 10.265], [1.937, 2.91, 2.416], [8.126, 2.332, 1.235], [10.61, 7.671, 7.374], [10.7, 10.697, 2.599], [1.173, 3.332, 6.491], [3.652, 10.874, 2.539], [2.241, 5.332, 10.714], [7.569, 6.174, 1.662], [4.538, 0.181, 10.274], [8.502, 2.734, 6.268], [6.295, 7.043, 5.563], [3.372, 10.411, 7.085], [0.795, 5.847, 4.554], [9.319, 0.037, 9.631]]}}, "structure_relaxed_by_dft": {"cubic_cell_side_angstrom": 11.349, "positions_angstrom": {"N": [[2.619, 1.917, 8.568], [8.33, 6.569, 9.668], [7.566, 4.814, 4.513], [10.99, 3.524, 1.367], [1.19, 6.058, 6.959], [1.873, 7.783, 3.516], [8.906, 4.288, 8.162], [6.201, 3.878, 2.105], [3.726, 6.652, 8.305], [0.428, 0.174, 9.04], [0.835, 6.103, 1.702], [5.703, 10.936, 8.188], [0.991, 0.555, 6.236], [3.909, 4.064, 6.963], [9.865, 9.323, 4.963], [5.417, 2.211, 8.73], [5.146, 3.077, 4.526], [6.324, 5.547, 7.828], [3.241, 8.064, 6.056], [5.833, 0.267, 3.916], [4.282, 4.254, 9.488], [7.84, 9.348, 9.177]], "O": [[10.869, 5.098, 9.788], [9.718, 5.919, 0.516], [4.058, 1.764, 1.87], [4.424, 8.688, 3.684], [4.695, 9.716, 0.558], [3.467, 1.075, 5.204], [9.714, 5.26, 2.878], [2.519, 4.006, 4.535], [7.66, 2.31, 3.739], [9.666, 6.601, 5.053], [10.32, 0.915, 0.692], [1.031, 2.219, 10.794], [5.634, 7.807, 10.151], [4.541, 5.657, 4.772], [5.475, 7.308, 1.391], [9.951, 10.812, 7.188], [2.502, 10.177, 4.667], [7.805, 8.325, 0.398], [7.034, 4.237, 10.138], [0.871, 9.11, 1.298], [11.348, 2.855, 8.48], [1.397, 0.772, 3.42], [5.711, 8.411, 7.643], [10.838, 7.668, 9.938], [8.154, 0.055, 2.466], [7.613, 9.67, 6.496], [3.629, 4.194, 1.106], [10.523, 7.947, 2.842], [8.502, 0.358, 5.1], [10.282, 4.059, 5.159], [3.231, 7.449, 11.345], [5.553, 2.479, 11.331], [0.88, 9.404, 7.563], [7.902, 1.272, 8.15], [3.623, 9.248, 9.184], [9.732, 2.752, 10.414], [7.912, 7.82, 3.567], [6.01, 1.47, 6.291]], "Si": [[1.922, 0.353, 4.89], [7.63, 5.182, 8.822], [6.779, 9.672, 7.932], [5.683, 3.369, 9.959], [4.03, 4.201, 5.199], [1.081, 1.701, 9.198], [3.881, 2.945, 8.313], [8.999, 10.35, 5.912], [4.712, 5.238, 8.08], [0.287, 10.915, 7.427], [10.912, 2.34, 0.216], [9.22, 5.064, 4.444], [6.584, 3.661, 3.742], [6.34, 1.082, 7.849], [7.573, 8.078, 10.196], [4.833, 3.121, 1.397], [9.948, 6.401, 10.316], [0.767, 7.778, 2.238], [2.99, 8.572, 4.476], [5.083, 1.404, 4.923], [4.609, 8.034, 8.793], [4.676, 8.102, 0.25], [9.44, 7.986, 4.084], [10.773, 5.175, 1.581], [2.564, 6.928, 7.019], [10.124, 3.768, 9.138], [7.471, 0.652, 3.81]], "Sr": [[6.578, 9.386, 2.356], [3.703, 6.237, 2.534], [1.341, 9.115, 10.248], [1.927, 2.903, 2.411], [8.121, 2.338, 1.218], [10.592, 7.637, 7.366], [10.689, 10.684, 2.607], [1.16, 3.319, 6.46], [3.64, 10.856, 2.529], [2.227, 5.333, 10.687], [7.549, 6.157, 1.675], [4.459, 0.186, 10.246], [8.467, 2.726, 6.266], [6.259, 7.072, 5.524], [3.354, 10.395, 7.079], [0.783, 5.849, 4.544], [9.306, 0.021, 9.636]]}}, "run_times": ["melt and quench on the learned potential PET-MAD-S 1.6 (with VASP's single points, to correct its pressure), 6 runs (102 to 104 atoms): 3,918 to 5,183 s each on 4 vCPUs (Intel Xeon).", "r²SCAN+rVV10 relaxation in VASP, 6 runs (102 to 104 atoms): 236 to 2,550 s each on 16 vCPUs (AMD EPYC, Intel Xeon).", "r²SCAN response to a field in VASP, 4 runs (102 to 104 atoms): 689 to 954 s each on 16 vCPUs (Intel Xeon).", "r²SCAN+rVV10 force constants in VASP, 4 runs (102 to 104 atoms): 433 to 852 s each on 16 vCPUs (AMD EPYC, Intel Xeon).", "r²SCAN+rVV10 elastic constants in VASP, 6 runs (102 to 104 atoms): 673 to 1,516 s each on 16 vCPUs (AMD EPYC, Intel Xeon).", "HSE06 levels in VASP, 4 runs (102 to 104 atoms): 178 to 289 s each on 16 vCPUs (AMD EPYC, Intel Xeon).", "r²SCAN optical spectrum in VASP, 4 runs (102 to 104 atoms): 451 to 1,114 s each on 16 vCPUs (AMD EPYC, Intel Xeon)."]}